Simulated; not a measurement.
{"formula": "SrAu2Sn", "space_group": "Pnma", "property": "optical response and colour of a metal", "method": {"name": "r²SCAN", "program": "dft", "known_error": "In our tests on 21 metals, its reflectance near 633 nm missed the measured one by 4 percentage points in the median, but by 19 to 28 in copper, TiN and AuAl₂, and in an earlier test by 38 in VN."}, "notes": ["The spectrum is that of independent particles, without local fields or spin–orbit coupling. The free electrons' damping isn't calculated, but taken as 0.1 eV. The transitions between bands are smeared by 0.1 eV, and their lifetimes, which would smooth peaks and dips, are left out.", "A reflectance is a flat surface's at normal incidence, and the colour is that of its mirror reflection in daylight. They and ε are means over polarisations. The film is free-standing and has that mean ε, and the sunlight is AM1.5G. The sphere is far smaller than the wavelength, and a value for a range is a mean over photon energy.", "r²SCAN puts the filled d bands of Au too high, so any transitions from them begin too low, in a true metal by some tenths of an eV.", "The lowest plasmon is taken as the first energy at which ε₁ rises through zero with an ε₂ under 2, or under 5 if that zero is sharp. The strongest peak of energy loss can lie far higher. Over 8 eV ε₁ often grazes zero, so the plasmon can be many eV wide, and another zero could have counted. Its energy hasn't been tested against measurement."], "values": {"unscreened_plasma_energy_of_free_electrons_eV": 3.17, "least_unscreened_plasma_energy_over_polarisations_eV": 2.69, "polarisation_of_plasmon_and_onset": "along b", "lowest_plasmon_eV": 11.23, "interband_onset_eV": null, "reflectance_percent": {"450 nm": 54, "550 nm": 58, "633 nm": 60, "650 nm": 61}, "permittivity_at_633_nm": {"ε1": -6.0, "ε2": 22}, "interband_ε2": {"0.5 eV": 38, "0.75 eV": 35, "1 eV": 29, "1.25 eV": 31, "1.5 eV": 33, "2 eV": 21, "3 eV": 11, "5 eV": 4.9}, "plasmonic_quality_−ε1/ε2_at_633_nm": 0.27, "colour_CIELAB": {"L*": 81, "a*": 0, "b*": 3, "C*": 4}, "sunlight_absorbed_by_an_opaque_piece_percent": 41, "daylight_through_a_10_nm_film_percent": 25, "width_of_hyperbolic_range_eV": 0.0, "absorption_of_a_small_sphere_in_water_um2_per_um3": {"400 to 700 nm": 17, "700 to 1350 nm": 4.3}, "mean_interband_ε2_from_800_to_2500_nm": 32}, "structure": {"cell": {"a": 8.398, "b": 7.146, "c": 6.672}, "sites": [["Sr", "4c", 0.0205, 0.25, 0.1637], ["Au", "8d", 0.2023, 0.0532, 0.5642], ["Sn", "4c", 0.3896, 0.25, 0.8464]], "relaxed_in": "r²SCAN", "starting_structure": "a calculated one from the Alexandria database"}, "ground_state": {"method": "r²SCAN", "program": "dft", "energy_above_hull_meV_per_atom": 30, "magnetic_order": "none"}, "notes_on_the_results": {"notes": ["The free electrons' plasma energy is 3.17 eV (2.7 along a, 3.9 along b and 2.8 along c). The plasmon is given for light polarised along b, where the crystal conducts best. That polarisation's ε₁ first rises through zero at 0.99 eV, but with an ε₂ of 39 that is too damped to count as a plasmon. The lowest zero that is sharp, or has little loss, is the plasmon at 11.23 eV.", "For light polarised along b, the ε₂ of the transitions between bands is already over 1 at 0.3 eV, the lowest energy that is looked at, so no onset is given. A clear window, in which it stays under 1 just above the plasmon, is looked for only where the plasmon lies under 5 eV.", "At 633 nm, by axis, ε is −1.1 + 25i along a, −14 + 25i along b and −2.8 + 17i along c. Depending on the polarisation, it reflects 58% along a, 69% along b and 54% along c, a contrast of 15 points.", "The absorption of a small sphere of it in water has no strong, clear peak between 0.5 and 5 eV, but rises to 89 μm² per μm³ by 5 eV. The sphere's plasmon needs ε₁ near −3.5 and a small ε₂.", "From 1.38 eV to 1.90 eV, ε₁ is negative for one polarisation and positive for another, and that is the widest of several such stretches. But to count as hyperbolic it has to be larger in size than ε₂ in both, and no such range is 0.05 eV wide. Within that stretch it comes nearest at 1.60 eV, where ε is 11 + 25i along a, −17 + 38i along b and −0.48 + 26i along c."]}, "run_times": {"this_property": ["r²SCAN single point with independent-particle optics (16 atoms, 160 k-points, 80-point k-mesh for the optics, 259 bands, k·p interpolation between the k-points): 90 s on 16 vCPUs (Intel Xeon)."]}}